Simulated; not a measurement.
{"subject": "A step of wet etching: the Si–O bond of Si(OH)₂F–OSi(OH)₃, attacked in water by OH⁻, with 4 further water molecules", "context": "The cluster is a free molecule that stands for one site of SiO₂, with no lattice to hold it. The etchant is met in TMAH, KOH and ammonia baths. Clusters and etchants are crossed systematically, so this needn't be a workable etch, and one step's rate isn't a film's etch rate.", "cluster_smiles": "O[Si](O)(O)[O:2][Si:1](O)(O)F", "etchant_smiles": "[OH-:3]", "numbered_atoms": "1 is the centre, 2 leaves it, and 3 or an atom like it attacks. Protons on N, O, S and halogens are free to move, so the names are of the starting forms.", "total_charge": -1, "method": {"search": "A learned potential (OrbMol-v2), with a correction for the solvent that we fitted to DFT, searched at random for the complexes, intermediates and saddles, with protons passing directly or by way of the other molecules. It kept only paths on which the named etchant breaks the named bond, though a water may bind the centre too, and which leave the cluster's other bonds whole. So an attack by another of the molecules, on another bond or on a capping group may be faster. Most of that search ran on a quicker network that we taught to copy the potential, which then refined the lowest. All structures are closed shells, so no path by way of radicals, or of the solid's own electrons and holes, was searched.", "structures_and_vibrations": "B3LYP-D4 in PySCF, in a C-PCM continuum of water with SMD's radii (but at least 2 Å for metals), then converged the lowest candidates, followed each saddle downhill to both its ends by relaxations in short steps, and gave the vibrations, by differences of its forces. Its basis is def2-SVP on H to F, and def2-TZVP on heavier atoms without the main groups' f functions, with diffuse functions on N, chalcogens and halogens. Every structure, vibration and energy here is from DFT or beyond. ", "energies": "Final energies are single points by PySCF, in the def2-TZVPD basis with density fitting, in SMD's continuum of water at 25 °C, with SMD18's radii for Br and I and at least 2 Å for each metal. Elements past Kr have def2's scalar-relativistic core potentials, and there is no other relativity, no spin–orbit coupling and no counterpoise correction. The second continuum is C-PCM, with 1.2 times the van der Waals radii (1.32 Å for H, and at least 2.4 Å for metals) and no surface tensions. The values in a vacuum are on the same structures. There most ions with two or more negative charges don't bind their last electrons, which only the basis holds in. CCSD(T) is a composite estimate of its basis limit in a vacuum, with ωB97M-V's solvation energy added: Hartree–Fock in quadruple zeta, MP2's correlation extrapolated from triple and quadruple zeta (both by PySCF), and Psi4's DLPNO-CCSD(T) less its local MP2 in triple zeta, with its normal cut-offs, but for a tight one on pairs and looser ones on triples. The bases are jun-cc-pV(n+d)Z for H, B to F and Al to Cl, cc-pwCVnZ for the d block, and aug-cc-pwCVnZ less its highest diffuse shell for the heavier p block, with core potentials from Cu on. The d block's outer cores and the heavier p block's d shells are correlated, and other cores are frozen. On 14 small reactions of ours, the local approximation was 0.014 eV (0.6% of their mean size) from canonical CCSD(T) on average, and at most 0.04 eV (3%), and bound every complex a little too weakly.", "charges_and_bond_orders": "Charges, Wiberg's bond orders (both in intrinsic atomic orbitals) and frontier levels are ωB97M-V's in SMD. Atoms are numbered by their lines in that point's own structure, and angles are in degrees.", "free_energies": "A free energy adds to each method's energy the zero-point and thermal terms of a rigid rotor and harmonic oscillator, with Grimme's free-rotor entropy for soft modes, at 1 mol/L. Each state is the lowest arrangement that was found for it, with no symmetry number or entropy of conformers, so values are for one bond. Changes of conformer and of hydrogen bonds, the moves of protons away from an intermediate's centre or within the reactants' and products' complexes, and a metal's uptake of water are all taken to be fast.", "barriers_and_rates": "The barrier is the largest rise in free energy along the path, from the separate reactants, their complex, or any intermediate that is reached before that rise's top. B3LYP-D4, with estimated thermal terms, judges which minima off the path are so reached. But where such a minimum seemed deep enough to raise the barrier, and its way in lay within about 30 kJ/mol of that top, ωB97M-V at 25 °C settles it for all methods. Every method's barrier is along the path that is lowest by ωB97M-V, which needn't be its own lowest. Rates are Eyring's, with no tunnelling or recrossing. The continuum is that of pure water at 25 °C at every temperature, which is a rough stand-in for a hot or concentrated bath, and its own entropy is counted in the energy. Bringing molecules together costs a gas's entropy here, so a barrier from the separate reactants probably grows too fast with temperature, by roughly 15 kJ/mol in 100 K, and these rates give no reliable activation energy."}, "known_errors": "These calculations missed their check against measurements, in every method. On 31 measured rates of molecules in water, ωB97M-V's barriers are 13 kJ/mol (17%) off on average, which is over a hundredfold in rate. It orders 49 of 53 clearly different pairs of molecules' rates rightly, but its differences are about as far off as the measured ones are large. Against 19 etch rates of Si, Ge and their compounds, each taken as one site's barrier, it's 27 kJ/mol (30%) off, and orders only 16 of 21 clear pairs rightly, so it doesn't predict selectivities. Its 22 activation energies are 30 kJ/mol (51%) too low on average. No molecule tested an oxidation, fluoride's attack on Si, or any bond of Si or Ge but Si–O, and nothing tested HfO₂, ZrO₂, a low-k film or any III–V compound but AlN. For Si–O bonds, ωB97M-V's barriers are 13 kJ/mol (19%) too high on average for four methylsiloxanes with H₃O⁺ and OH⁻, but 30 (30%) too low against six etch rates of silica. Water's own path also runs in such a bath, so a barrier above water's doesn't mean that this etchant slows the step. In our own tests, three new searches in place of the one, with an earlier and less thorough way of following them up, moved 102 barriers by 4 kJ/mol (6%) on average, 13 of them by over 10, and by at most 26. Converging and vibrating the structures again in a triple-zeta basis on every atom moved 21 smaller cases' barriers by 1.2 kJ/mol (1.4%) on average, and by at most 4. The forces leave out the grid's response. Adding it, on a finer grid, moved 34 structures' free energies by 0.3 kJ/mol on average (0.4% of a typical barrier), and by at most 3.", "separate_reactants": {"about": "The zero of every level is the cluster alone at 1 mol/L, and the etchant together with its waters at 1 mol/L, each in the continuum. The etchant's waters are arranged as in a further search, for forms with fewer hydrogen bonds, whose softer vibrations lower the free energy. ", "cluster": {"centre": "Si6", "centre's_charge": 2.04, "centre's_neighbours": [{"atoms": "Si6–O5", "group": "O(Si), which leaves", "length_ang": 1.609, "bond_order": 0.73, "charge": -1.03, "hydrogen_bonds_accepted": 0}, {"atoms": "Si6–O7", "group": "OH", "length_ang": 1.621, "bond_order": 0.78, "charge": -0.91, "hydrogen_bonds_accepted": 0, "angle_from_the_leaving_atom": 114}, {"atoms": "Si6–O8", "group": "OH", "length_ang": 1.618, "bond_order": 0.78, "charge": -0.91, "hydrogen_bonds_accepted": 0, "angle_from_the_leaving_atom": 109}, {"atoms": "Si6–F9", "group": "F", "length_ang": 1.608, "bond_order": 0.63, "charge": -0.58, "hydrogen_bonds_accepted": 0, "angle_from_the_leaving_atom": 106}], "highest_filled_eV": -11.588, "lowest_empty_eV": 0.46, "imaginary_modes_counted_as_real_per_cm": ["20i"]}, "etchant_with_its_waters": {"molecules": "OH⁻ + 4 H₂O", "highest_filled_eV": -9.997}}, "mechanism": "associative: the centre takes a new group, and the bond breaks afterwards", "lowest_path_found": [{"point": "the reactants' complex", "molecules": "Si₂H₄O₆F⁻ + 5 H₂O", "free_energy_at_25_C_kJ_per_mol": {"ωB97M-V": -31.2, "PBE0-D3(BJ)": -40.6, "r²SCAN-D4": -41.6, "LC-ωPBE-D3(BJ)": -25.6, "ωB97M-V in C-PCM": -41.8}, "energy_without_thermal_terms_by_ωB97M-V_kJ_per_mol": -129.4, "centre": "Si6", "centre's_charge": 1.94, "centre's_neighbours": [{"atoms": "Si6–O5", "group": "O(Si), which leaves", "length_ang": 1.643, "bond_order": 0.67, "charge": -1.03, "hydrogen_bonds_accepted": 0}, {"atoms": "Si6–O7", "group": "O", "length_ang": 1.579, "bond_order": 0.98, "charge": -1.09, "hydrogen_bonds_accepted": 2, "angle_from_the_leaving_atom": 113}, {"atoms": "Si6–O8", "group": "OH", "length_ang": 1.637, "bond_order": 0.75, "charge": -0.95, "hydrogen_bonds_accepted": 0, "angle_from_the_leaving_atom": 109}, {"atoms": "Si6–F9", "group": "F", "length_ang": 1.628, "bond_order": 0.59, "charge": -0.61, "hydrogen_bonds_accepted": 0, "angle_from_the_leaving_atom": 103}]}, {"point": "saddle 1", "what": "Between the two ends of its descents, Si6–O12 forms and H17 moves from O12 to O4.", "unstable_mode_per_cm": "728i", "that_mode_mostly_changes": ["O4–H17", "O12–H17"], "free_energy_at_25_C_kJ_per_mol": {"ωB97M-V": -6.4, "PBE0-D3(BJ)": -8.5, "r²SCAN-D4": -13.5, "LC-ωPBE-D3(BJ)": -3.1, "ωB97M-V in C-PCM": -14.6}, "energy_without_thermal_terms_by_ωB97M-V_kJ_per_mol": -91.4, "centre": "Si6", "centre's_charge": 1.92, "centre's_neighbours": [{"atoms": "Si6–O5", "group": "O(Si), which leaves", "length_ang": 1.667, "bond_order": 0.67, "charge": -1.03, "hydrogen_bonds_accepted": 0}, {"atoms": "Si6–O7", "group": "OH", "length_ang": 1.67, "bond_order": 0.71, "charge": -0.91, "hydrogen_bonds_accepted": 1, "angle_from_the_leaving_atom": 118}, {"atoms": "Si6–O8", "group": "OH", "length_ang": 1.669, "bond_order": 0.72, "charge": -0.92, "hydrogen_bonds_accepted": 0, "angle_from_the_leaving_atom": 120}, {"atoms": "Si6–F9", "group": "F", "length_ang": 1.691, "bond_order": 0.51, "charge": -0.65, "hydrogen_bonds_accepted": 0, "angle_from_the_leaving_atom": 92}, {"atoms": "Si6–O12", "group": "OH₂", "length_ang": 1.924, "bond_order": 0.41, "charge": -0.81, "hydrogen_bonds_accepted": 0, "angle_from_the_leaving_atom": 88}], "other_changing_bonds": [{"atoms": "O4–H17", "length_ang": 1.229, "bond_order": 0.4}, {"atoms": "O12–H17", "length_ang": 1.196, "bond_order": 0.43}], "other_imaginary_modes_counted_as_real_per_cm": ["35i"]}, {"point": "intermediate 1", "what": "an adduct", "molecules": "Si₂H₆O₇F⁻ + 4 H₂O", "free_energy_at_25_C_kJ_per_mol": {"ωB97M-V": -36.5, "PBE0-D3(BJ)": -34.8, "r²SCAN-D4": -37.1, "LC-ωPBE-D3(BJ)": -31.5, "ωB97M-V in C-PCM": -50.1}, "energy_without_thermal_terms_by_ωB97M-V_kJ_per_mol": -132.4, "centre": "Si6", "centre's_charge": 1.92, "centre's_neighbours": [{"atoms": "Si6–O5", "group": "O(Si), which leaves", "length_ang": 1.691, "bond_order": 0.57, "charge": -1.04, "hydrogen_bonds_accepted": 0}, {"atoms": "Si6–O7", "group": "OH", "length_ang": 1.693, "bond_order": 0.66, "charge": -0.88, "hydrogen_bonds_accepted": 1, "angle_from_the_leaving_atom": 92}, {"atoms": "Si6–O8", "group": "OH", "length_ang": 1.691, "bond_order": 0.67, "charge": -0.89, "hydrogen_bonds_accepted": 1, "angle_from_the_leaving_atom": 92}, {"atoms": "Si6–F9", "group": "F", "length_ang": 1.767, "bond_order": 0.46, "charge": -0.67, "hydrogen_bonds_accepted": 0, "angle_from_the_leaving_atom": 179}, {"atoms": "Si6–O11", "group": "OH", "length_ang": 1.692, "bond_order": 0.66, "charge": -0.88, "hydrogen_bonds_accepted": 1, "angle_from_the_leaving_atom": 91}], "imaginary_modes_counted_as_real_per_cm": ["3i"]}, {"point": "saddle 2", "what": "Between the two ends of its descents, Si6–O5 breaks.", "unstable_mode_per_cm": "148i", "that_mode_mostly_changes": ["O5–Si6"], "free_energy_at_25_C_kJ_per_mol": {"ωB97M-V": -0.5, "PBE0-D3(BJ)": 1.4, "r²SCAN-D4": -4.0, "LC-ωPBE-D3(BJ)": 7.0, "ωB97M-V in C-PCM": -4.6}, "energy_without_thermal_terms_by_ωB97M-V_kJ_per_mol": -94.0, "centre": "Si6", "centre's_charge": 1.94, "centre's_neighbours": [{"atoms": "Si6–O5", "group": "O(Si), which leaves", "length_ang": 2.294, "bond_order": 0.23, "charge": -1.04, "hydrogen_bonds_accepted": 2}, {"atoms": "Si6–O7", "group": "OH", "length_ang": 1.653, "bond_order": 0.73, "charge": -0.91, "hydrogen_bonds_accepted": 0, "angle_from_the_leaving_atom": 83}, {"atoms": "Si6–O8", "group": "OH", "length_ang": 1.64, "bond_order": 0.76, "charge": -0.93, "hydrogen_bonds_accepted": 0, "angle_from_the_leaving_atom": 87}, {"atoms": "Si6–F9", "group": "F", "length_ang": 1.654, "bond_order": 0.54, "charge": -0.64, "hydrogen_bonds_accepted": 0, "angle_from_the_leaving_atom": 176}, {"atoms": "Si6–O13", "group": "OH", "length_ang": 1.643, "bond_order": 0.75, "charge": -0.92, "hydrogen_bonds_accepted": 0, "angle_from_the_leaving_atom": 84}]}, {"point": "the products' complex", "molecules": "SiH₄O₄ + SiH₂O₃F⁻ + 4 H₂O", "free_energy_at_25_C_kJ_per_mol": {"ωB97M-V": -23.4, "PBE0-D3(BJ)": -31.0, "r²SCAN-D4": -31.5, "LC-ωPBE-D3(BJ)": -19.2, "ωB97M-V in C-PCM": -31.3}, "energy_without_thermal_terms_by_ωB97M-V_kJ_per_mol": -110.9, "centre": "Si6", "centre's_charge": 1.94, "centre's_neighbours": [{"atoms": "Si6–O5", "group": "OH(Si), which leaves", "length_ang": 3.497, "bond_order": 0, "charge": -0.92, "hydrogen_bonds_accepted": 1}, {"atoms": "Si6–O7", "group": "OH", "length_ang": 1.635, "bond_order": 0.75, "charge": -0.94, "hydrogen_bonds_accepted": 0}, {"atoms": "Si6–O8", "group": "OH", "length_ang": 1.658, "bond_order": 0.69, "charge": -0.9, "hydrogen_bonds_accepted": 1}, {"atoms": "Si6–F9", "group": "F", "length_ang": 1.623, "bond_order": 0.6, "charge": -0.6, "hydrogen_bonds_accepted": 0}, {"atoms": "Si6–O10", "group": "O", "length_ang": 1.581, "bond_order": 0.94, "charge": -1.04, "hydrogen_bonds_accepted": 3}]}], "barrier": {"at_25_C_kJ_per_mol": {"ωB97M-V": 35.9, "PBE0-D3(BJ)": 42.0, "r²SCAN-D4": 37.6, "LC-ωPBE-D3(BJ)": 38.5, "ωB97M-V in C-PCM": 45.5}, "range_over_the_methods_kJ_per_mol": 9.6, "that_range_as_percent_of_ωB97M-V's_barrier": 27, "by_ωB97M-V_it_runs": "from intermediate 1 to saddle 2", "its_parts_by_ωB97M-V_kJ_per_mol": {"energy_in_a_vacuum": 74.9, "the_continuum": -36.4, "zero_point_energy": -4.1, "thermal_enthalpy": -0.3, "minus_T_times_entropy": 1.9}, "the_same_rise_by_the_structures'_B3LYP-D4_kJ_per_mol": 37.8}, "rates": [{"celsius": 25, "barrier_by_ωB97M-V_kJ_per_mol": 35.9, "log10_of_the_rate_per_second_with_1_mol_per_L_of_etchant": {"ωB97M-V": 6.5, "PBE0-D3(BJ)": 5.4, "r²SCAN-D4": 6.2, "LC-ωPBE-D3(BJ)": 6.0, "ωB97M-V in C-PCM": 4.8}, "log10_of_the_dilute_rate_constant_from_the_separate_reactants_by_ωB97M-V_L_per_mol_s": "so high that the reactants' meeting would limit it"}, {"celsius": 80, "barrier_by_ωB97M-V_kJ_per_mol": 36.4, "log10_of_the_rate_per_second_with_1_mol_per_L_of_etchant": {"ωB97M-V": 7.5, "PBE0-D3(BJ)": 6.7, "r²SCAN-D4": 7.4, "LC-ωPBE-D3(BJ)": 7.1, "ωB97M-V in C-PCM": 6.1}}], "net_reaction": {"about": "That bond's reaction with the neutral reagent, between separate molecules in the continuum with no explicit water, each at 1 mol/L but for water, which is pure. Against eight measured equilibria, ωB97M-V's net reactions are 28 kJ/mol (109%) too favourable for the four in which HF replaces a borate's OH, and 6 (47%) off on average for the rest.", "smiles": "O + O[Si](O)(O)O[Si](O)(O)F >> O[Si](O)(O)F + O[Si](O)(O)O", "free_energy_at_25_C_kJ_per_mol": {"ωB97M-V": 1.9, "PBE0-D3(BJ)": 2.2, "r²SCAN-D4": 1.5, "LC-ωPBE-D3(BJ)": 3.6, "CCSD(T)": 3.9, "ωB97M-V in C-PCM": 2.9}, "energy_without_thermal_terms_by_ωB97M-V_kJ_per_mol": 19.5}, "starts_in_the_search": 10473, "series": ["Si–OSi(OH)₃, with OH or F on the centre, in which what changes is the number of F groups on the centre", "M(OH)₂F–OM(OH)₃, in which what changes is the element M", "Si(OH)₂F–OSi(OH)₃ with each etchant"], "structures_ang": {"the separate cluster": ["O -1.373 -2.008 1.056", "Si -1.193 -0.834 -0.059", "O -0.459 -1.336 -1.431", "O -2.723 -0.322 -0.278", "O -0.245 0.373 0.488", "Si 1.176 1.127 0.499", "O 1.483 1.993 -0.837", "O 2.341 0.025 0.709", "F 1.125 2.130 1.755", "H -0.593 -2.498 1.358", "H -0.848 -2.066 -1.935", "H -2.898 0.391 -0.910", "H 0.929 2.752 -1.075", "H 3.277 0.275 0.660"], "the reactants' complex": ["O -3.429 -1.277 -1.129", "Si -2.039 -0.469 -0.803", "O -2.238 1.076 -1.277", "O -0.848 -1.163 -1.681", "O -1.718 -0.564 0.787", "Si -0.622 -0.661 2.008", "O 0.704 -1.415 1.602", "O -0.437 0.819 2.683", "F -1.443 -1.463 3.162", "O 1.438 0.488 -1.960", "O 1.320 2.372 1.345", "O 0.540 -3.031 -0.439", "O 2.583 0.043 0.515", "O 0.003 2.596 -1.110", "H -4.231 -1.037 -0.641", "H -1.466 1.696 -1.206", "H -0.367 -1.945 -1.274", "H 0.620 -2.473 0.403", "H 0.196 1.438 2.226", "H 0.675 -0.130 -1.953", "H 0.844 2.594 0.514", "H 1.929 1.645 1.078", "H 0.032 -3.816 -0.184", "H 1.929 0.281 -1.130", "H 3.458 -0.326 0.702", "H 1.909 -0.564 0.964", "H 0.601 1.909 -1.518", "H 0.058 3.377 -1.682"], "saddle 1": ["O 1.690 0.966 -2.939", "Si 1.250 0.668 -1.385", "O 2.694 0.613 -0.613", "O 0.355 -0.675 -1.206", "O 0.334 1.894 -0.794", "Si -0.876 2.073 0.338", "O -0.611 1.451 1.866", "O -2.323 2.775 -0.107", "F -0.295 3.584 0.828", "O 2.009 0.251 2.028", "O -1.539 -1.135 2.154", "O -1.587 0.385 -0.251", "O -0.075 -2.418 -3.232", "O 0.780 -2.081 1.060", "H 1.005 0.908 -3.621", "H 2.605 0.524 0.369", "H -0.699 -0.251 -0.737", "H -0.957 0.549 2.052", "H -2.946 2.143 -0.494", "H 1.193 0.790 2.088", "H -0.734 -1.631 1.866", "H -1.779 -1.484 3.025", "H -1.983 -0.166 0.446", "H -1.019 -2.632 -3.190", "H 0.069 -1.776 -2.489", "H 1.672 -0.655 1.855", "H 1.085 -2.991 0.930", "H 0.681 -1.680 0.155"], "intermediate 1": ["O 1.596 1.415 1.087", "Si 1.616 -0.005 0.236", "O 2.756 0.089 -0.939", "O 2.086 -1.172 1.292", "O 0.188 -0.291 -0.398", "Si -1.414 -0.583 -0.857", "O -1.803 1.060 -0.732", "O -1.669 -1.605 0.466", "F -3.080 -0.890 -1.359", "O 1.678 -0.993 -3.193", "O -0.898 -1.216 -2.339", "O -0.114 3.083 -0.160", "O -0.176 -1.608 2.773", "O 0.092 1.105 3.429", "H 1.056 2.125 0.647", "H 2.465 -0.312 -1.799", "H -0.764 -1.616 1.979", "H -2.722 1.263 -0.958", "H -2.568 -1.960 0.512", "H 0.736 -1.109 -2.903", "H -1.616 -1.496 -2.924", "H -0.756 2.370 -0.419", "H 0.227 3.434 -0.997", "H 1.364 -1.441 1.915", "H -0.208 -0.680 3.101", "H 1.994 -1.888 -3.389", "H -0.710 1.633 3.296", "H 0.646 1.287 2.634"], "saddle 2": ["O -0.098 0.230 2.710", "Si -0.511 0.769 1.192", "O -2.146 0.901 1.177", "O 0.085 2.276 0.929", "O 0.074 -0.326 0.175", "Si 0.044 -2.610 0.388", "O -1.479 -2.433 -0.229", "O 0.280 -2.386 1.996", "F -0.028 -4.261 0.451", "O -0.785 0.150 -2.372", "O -3.122 1.164 -1.352", "O 2.428 0.095 -0.891", "O 1.343 -2.559 -0.617", "O 2.806 2.380 0.612", "H -0.520 0.611 3.493", "H -2.566 1.051 0.292", "H 1.065 2.373 0.831", "H -1.737 -1.515 -0.391", "H 0.210 -1.479 2.363", "H -0.899 -0.711 -2.801", "H -3.223 2.082 -1.645", "H -2.330 0.822 -1.837", "H 2.292 0.354 -1.815", "H 1.507 0.060 -0.490", "H 1.783 -1.704 -0.779", "H -0.417 -0.059 -1.473", "H 2.841 1.597 0.011", "H 3.104 3.128 0.074"], "the products' complex": ["O 0.484 0.116 3.970", "Si 0.003 0.242 2.407", "O -1.095 1.450 2.314", "O 1.375 0.534 1.587", "O -0.676 -1.174 1.907", "Si 0.870 -1.707 -1.184", "O 0.754 -2.690 0.118", "O -0.612 -1.758 -1.926", "F 1.885 -2.510 -2.163", "O 1.384 -0.238 -0.904", "O 3.818 0.633 -1.616", "O -2.198 1.706 -0.139", "O -0.057 1.819 -1.744", "O -2.579 -1.023 0.039", "H -0.198 0.019 4.650", "H -1.535 1.613 1.440", "H 1.409 0.246 0.618", "H 0.293 -2.279 0.887", "H -0.763 -1.139 -2.658", "H -1.465 -1.126 1.293", "H 2.916 0.287 -1.377", "H 3.884 0.505 -2.573", "H -2.836 2.401 -0.360", "H -1.430 1.813 -0.770", "H 0.481 2.608 -1.585", "H 0.510 1.049 -1.439", "H -2.589 -0.046 -0.090", "H -2.033 -1.353 -0.705"]}, "run_times": ["search by a learned potential (OrbMol-v2) plus a model of solvation (28 atoms): 805 s on 32 vCPUs (AMD EPYC).", "convergence of saddles, with the descents to their ends, by B3LYP-D4 in C-PCM water, in PySCF, 2 runs (28 atoms): 752 to 782 s each on 16 vCPUs (AMD EPYC, Intel Xeon).", "relaxation of the lowest candidates by B3LYP-D4 in C-PCM water, in PySCF, 3 runs (28 atoms): 395 to 677 s each on 16 vCPUs (AMD EPYC, Intel Xeon).", "vibrations by B3LYP-D4 in C-PCM water, in PySCF, 5 runs (28 atoms): 503 to 768 s each on 32 vCPUs (AMD EPYC).", "search by a learned potential (OrbMol-v2) plus a model of solvation, 2 runs (14 atoms): 110 to 384 s each on 16 vCPUs (AMD EPYC, Intel Xeon).", "relaxation of the lowest candidates by B3LYP-D4 in C-PCM water, in PySCF (14 atoms): 283 s on 8 vCPUs (AMD EPYC).", "vibrations by B3LYP-D4 in C-PCM water, in PySCF (14 atoms): 184 s on 16 vCPUs (AMD EPYC).", "search by a learned potential (OrbMol-v2) plus a model of solvation, with no result as it stopped with an error: 64 s on 16 vCPUs (AMD EPYC).", "relaxation of the lowest candidates by B3LYP-D4 in C-PCM water, in PySCF, 4 runs (3 to 14 atoms): 17 to 130 s each on 4 vCPUs (AMD EPYC).", "vibrations by B3LYP-D4 in C-PCM water, in PySCF, 4 runs (3 to 14 atoms): 7 to 258 s each on 4 vCPUs (AMD EPYC, Intel Xeon).", "search by a learned potential (OrbMol-v2) plus a model of solvation, 3 runs (3 to 9 atoms): 10 to 208 s each on 4 vCPUs (AMD EPYC).", "def2-TZVPD single points in PySCF, in four functionals in SMD water, and in ωB97M-V also in C-PCM and a vacuum, 5 runs (28 atoms): 702 to 920 s each on 8 vCPUs (AMD EPYC, Intel Xeon).", "def2-TZVPD single points in PySCF, in four functionals in SMD water, and in ωB97M-V also in C-PCM and a vacuum, 5 runs (3 to 14 atoms): 18 to 247 s each on 4 vCPUs (AMD EPYC, Intel Xeon)."]}